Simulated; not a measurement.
{"title": "Y dissolved in W₂C", "series": ["Guests in W₂C, on the W site", "Y in conducting carbides, on a metal's site"], "method": "Plane-wave PAW DFT in our DFT code, in a neutral periodic cell of the ideal crystal, of fixed size, at 0 K, with no zero-point energy or spin–orbit coupling. The learned potential PET-OMat-S 1.0 proposed starting structures, and gives none of the values. r²SCAN relaxed them with quicker settings: a 2×2×2 k-mesh, a smearing of 0.2 eV, coarser grids, larger cores for a host's late metals, and plane waves that fade out around 390 eV. r²SCAN's energies are single points at those structures, on a 6×6×6 mesh (interpolated from a coarser one) with that cutoff at 390 eV and a search for lower electronic and magnetic states, and are extrapolated from a smearing of 0.1 eV to none. PBEsol, RPBE and optB86b-vdW gave single points on the coarse mesh, with spin only where r²SCAN has moments and with those structures stretched to each one's own lattice, and take r²SCAN's correction for the mesh.", "definitions": "A solution energy is that of putting one guest atom in the crystal, and is positive where that costs energy. The guest comes from hexagonal close-packed Y. A removed host atom goes to a reservoir at either of two limits. Each is where the host meets that pure element (body-centred cubic W; diamond) or, if that comes first, where the other element's vacancies cost nothing. Each method has its own limits, which are named as in r²SCAN. These are outer bounds, which ignore antisites, the host's other compounds and any that the guest would form. A relaxation volume is by how much the defect would swell the crystal at a fixed shape (which the bulk modulus also assumes), from the cell's pressure. The strain energy is roughly what that swelling would take off the solution energy, and hasn't been taken off. A route's highest saddle includes the making of any vacancy, and so is its activation energy in equilibrium, along its easiest direction. Routes and sites that aren't listed aren't compared, and may be lower.", "known_errors": "These solution energies haven't been checked against measurements. In compounds, activation energies were on average 51% off the measured ones, and 9 of 10 were too high. That misses our mark for the values. In tests, a final mesh 1.6 times as dense moved 9 solution energies by 0.03 eV on average (0.9% of their size, and 0.06 eV at most). Cells of twice the size moved 15 solution energies by 0.05 eV on average (1.4% of their size, and 0.19 eV at most). VASP in our DFT code's place moved 9 solution energies by 0.01 eV on average (0.3% of their size, and 0.03 eV at most).", "host": {"name": "W₂C", "structure": "ε-Fe₂N type, a hexagonal metal with half its octahedral holes filled", "space_group": "P-31m (162)", "r²SCAN lattice constants, Å": [5.226, 5.226, 4.745], "r²SCAN bulk modulus, GPa": 352, "supercell": "108 sites, at least 11.48 Å from their images", "formation energy, eV per atom": {"r²SCAN": -0.03, "PBEsol": -0.08, "RPBE": -0.05, "optB86b-vdW": -0.07}, "r²SCAN mean Bader charges, e": {"W": 0.89, "C": -1.78}, "r²SCAN chemical potentials, in eV from the pure elements'": {"W-rich": {"W": 0.0, "C": -0.08}, "C-rich": {"W": -0.04, "C": 0.0}}}, "sites": {"on the W site": {"solution energy, eV": {"against pure W": {"r²SCAN": 0.1, "PBEsol": 0.24, "RPBE": 0.24, "optB86b-vdW": 0.09}, "W-rich": {"r²SCAN": 0.1, "PBEsol": 0.22, "RPBE": 0.21, "optB86b-vdW": 0.07}, "C-rich": {"r²SCAN": 0.05, "PBEsol": 0.11, "RPBE": 0.16, "optB86b-vdW": -0.01}}, "agreement": "r²SCAN, PBEsol, RPBE and optB86b-vdW put its value against pure W from 0.09 to 0.24 eV, a spread of 150% of r²SCAN's value.", "in r²SCAN": {"guest's nearest atoms' distances, Å": {"C": [2.25, 2.27, 2.27]}, "guest's Bader charge, e": 1.55, "guest's Bader volume, Å³": 12.0, "guest's moment, μB": 0.0, "relaxation volume, Å³": 8.5, "those distances in the perfect crystal, Å": {"C": [2.1, 2.12, 2.12]}, "guest's distance from the site, Å": 0.06, "largest move of a host atom, Å": 0.17, "strain energy of the fixed cell, eV": 0.06, "atoms around the guest (x y z from it, Å)": "C -0.94 -1.63 1.22; C 1.84 0.00 -1.33; C -0.92 1.59 -1.33; W 0.84 -1.56 2.36; W -1.77 -0.06 2.36; W 0.91 1.57 2.40; W 0.88 1.53 -2.46; W 2.66 1.50 -0.06; W -0.03 3.06 -0.06; W 0.95 -1.51 -2.53; W -1.78 0.07 -2.53; W 2.68 -1.53 -0.11; W -2.67 1.56 -0.11; W 0.02 -3.11 0.02; W -2.70 -1.54 0.02"}}}, "compared": {"W-rich": {"each route's highest saddle over the guest on its lowest site, eV": {"by W vacancies": {"r²SCAN": 4.26, "PBEsol": 4.91, "RPBE": 4.21, "optB86b-vdW": 4.58}}}, "C-rich": {"each route's highest saddle over the guest on its lowest site, eV": {"by W vacancies": {"r²SCAN": 4.22, "PBEsol": 4.8, "RPBE": 4.16, "optB86b-vdW": 4.5}}}}, "run_times": ["r²SCAN relaxation of the perfect supercell, in our DFT code (108 atoms): 67 s on 16 vCPUs (AMD EPYC).", "r²SCAN single points at the full cutoff, on the fine mesh with a search for lower electronic states, and on the coarse mesh, in our DFT code (108 atoms): 390 s on 32 vCPUs (AMD EPYC).", "single points in PBEsol, RPBE, optB86b-vdW, in our DFT code (108 atoms): 149 s on 8 vCPUs (AMD EPYC).", "relaxations of a reference crystal or molecule in each functional, in our DFT code, 8 runs (1 to 9 atoms): 4 to 70 s each on 8 vCPUs (AMD EPYC, Intel Xeon).", "a search for single sites' forms with the learned potential PET-OMat-S 1.0, which only proposes structures (108 atoms): 67 s on 4 vCPUs (AMD EPYC).", "r²SCAN relaxations of one site, in our DFT code (108 atoms): 165 s on 8 vCPUs (AMD EPYC 9755).", "r²SCAN single points at the full cutoff, on the fine mesh with a search for lower electronic states, and on the coarse mesh, in our DFT code (108 atoms): 27 s on one H100.", "single points in PBEsol, RPBE, optB86b-vdW, in our DFT code (108 atoms): 10 s on one H100."]}